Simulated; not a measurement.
{"formula": "Mg2SnO4", "space_group": "Pbam", "property": "Bader charges", "method": {"name": "r²SCAN, with Bader's analysis of the density", "program": "our DFT code", "known_error": "In our tests on over 100 crystals, our DFT code's and VASP's mean charges of an element differed by 0.01 e in the median, and by about 0.3 e at most, in perchlorates, where our DFT code's match a calculation with all the electrons."}, "notes": ["Sites are numbered by element in the order of the structure's list, and are given only where an element's atoms differ by 0.05 e or more.", "A Bader charge is not an oxidation state: in a salt it's usually smaller, and in an alloy it also counts how the atoms share the space.", "Our own script averages the atoms' charges, and gives any maximum of the density on a bond between two like atoms of a non-metal or metalloid to those atoms.", "The values leave out spin–orbit coupling.", "The remaining notes are on the crystal's structure and ground state.", "The gap in r²SCAN is typically 20 to 30% too narrow, by our tests."], "caution": "The crystal's structure or ground state is in some doubt; see the notes after the results.", "structure": {"cell": {"a": 5.149, "b": 9.828, "c": 3.069}, "sites": [["Mg", "4g", 0.0191, 0.288, 0], ["Sn", "2b", 0, 0, 0.5], ["O", "4g", 0.2097, 0.0886, 0], ["O", "4h", 0.2196, 0.8243, 0.5]], "relaxed_in": "r²SCAN", "starting_structure": "a calculated one from the Alexandria database"}, "values": {"mean_charges_e": {"Mg": 1.75, "Sn": 2.55, "O": -1.51}, "charges_of_unlike_sites_e": {"O1": -1.46, "O2": -1.57}, "mean_basin_volumes_Å3": {"Mg": 4.8, "Sn": 9.8, "O": 14.6}}, "ground_state": {"method": "r²SCAN", "program": "our DFT code", "energy_above_hull_meV_per_atom": 43, "magnetic_order": "none"}, "notes_on_the_results": {"notes": ["The remaining notes are on the crystal's structure and ground state.", "The crystal lies 43 meV per atom above another structure of this formula, one from Alexandria in space group P4_122."]}, "run_times": {"this_property": ["Our DFT code, r²SCAN single point with Bader charges (14 atoms, 252 k-points): 16 s on 4 vCPUs (AMD EPYC)."]}}